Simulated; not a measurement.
{"formula": "K2Pd2NpSe4", "space_group": "C2/m", "property": "Bader charges", "method": {"name": "r²SCAN+rVV10, with Bader's analysis of the density", "program": "our DFT code", "known_error": "In our tests on over 100 crystals, our DFT code's and VASP's mean charges of an element differed by 0.01 e in the median, and by about 0.3 e at most, in perchlorates, where our DFT code's match a calculation with all the electrons."}, "notes": ["Sites are numbered by element in the order of the structure's list, and are given only where an element's atoms differ by 0.05 e or more.", "A Bader charge is not an oxidation state: in a salt it's usually smaller, and in an alloy it also counts how the atoms share the space.", "Our own script averages the atoms' charges, and gives any maximum of the density on a bond between two like atoms of a non-metal or metalloid to those atoms.", "Electrons between the atoms, as in an electride, count as an atom's unless the density has a maximum there.", "The values leave out spin–orbit coupling.", "The remaining notes are on the crystal's structure and ground state.", "A partly filled 5f shell has several states in r²SCAN, and a calculation can end in one that is up to 0.1 eV per atom above the lowest, with another gap and another ranking of the magnetic orders. In our tests, r²SCAN's volumes for metals with moments on uranium, plutonium or americium ran from 6% too small to 15% too large.", "The ground state's moments on neptunium are the spins alone, without the orbital moments that spin–orbit coupling brings. The real moments on neptunium, and their order, may be quite different, and in many such metals they vanish.", "DFT can miss strong correlation in the 5f bands of neptunium, so the real states at the Fermi level may be quite different.", "r²SCAN+rVV10 can give a metal moments that are too large, or that the real one lacks, and can choose the wrong order."], "structure": {"cell": {"a": 15.046, "b": 4.114, "c": 7.806, "beta": 109.96}, "sites": [["K", "4i", 0.1311, 0, 0.5711], ["Pd", "4i", 0.3106, 0, -0.0069], ["Np", "2a", 0, 0, 0], ["Se", "4i", 0.198, 0, 0.1906], ["Se", "4i", 0.4857, 0, 0.2416]], "relaxed_in": "r²SCAN+rVV10", "starting_structure": "a calculated one from the Alexandria database"}, "values": {"mean_charges_e": {"K": 0.8, "Pd": 0.01, "Np": 1.83, "Se": -0.86}, "charges_of_unlike_sites_e": {"Se1": -0.66, "Se2": -1.06}, "mean_basin_volumes_Å3": {"K": 21.0, "Pd": 19.4, "Np": 19.9, "Se": 31.6}}, "ground_state": {"method": "r²SCAN+rVV10", "program": "our DFT code", "energy_above_hull_meV_per_atom": 66, "magnetic_order": "ferromagnetic", "kind_of_order_is_decided_in_this_method": false}, "run_times": {"this_property": ["Our DFT code, r²SCAN+rVV10 single point with Bader charges, with its SCF unconverged (18 atoms, 240 k-points, spin-polarised): 22 min on 16 vCPUs (Intel Xeon).", "Our DFT code, r²SCAN+rVV10 single point with Bader charges (18 atoms, 240 k-points, spin-polarised): 18 min on 32 vCPUs (Intel Xeon).", "Together these used 15 vCPU-hours."]}}